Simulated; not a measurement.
{"material": "amorphous SiO₂/largely crystalline HfO₂ with an oxide layer of Ti, at 3.6×10¹⁴ cations/cm²", "family": "thinner and thicker dipole layers between amorphous silica and largely crystalline hafnia", "design": {"dopant": "Ti", "codopant": null, "share": 50, "cations": 4}, "added_cations_1e14_per_cm2": {"Ti": 3.63}, "method": "Learned potentials made this structure. NEP89 quenched the two films, and PET-MAD relaxed them, and then, with every mass set to 25 u, melted the middle of the stack at 5000 K, held it at 3200 K for 4.5 ps, cooled it to 1400 K in 9 ps and then to 100 K, and relaxed it. r²SCAN at 500 eV (PAW, Γ point, dipole correction) then relaxed it for up to 12 steps, towards 0.12 eV/Å. Atoms tagged 0 stayed where the potentials put them, and those tagged 2 moved as one body. The undoped stacks' and crystalline oxides' values were calculated beforehand in the DFT code, with the same PAW files. A threshold shift is the vacuum step of a blank, which is the same stack with a layer of HfO₂, less this stack's. The blank's layer has as many cations as this one. What HSE06 adds to the blank is taken from a blank with eight. No cell was tested for whether bonds still join the silica to the hafnia.", "check_against_measurements": "At this dose the method failed its check. With La, Al and Y, mean shifts from the blank were 0.165 V off, where predicting no shift gives 0.166, though the three came out in the measured order. From the stack with no layer, which wasn't the check's zero, they were 0.05 V off. The measured values were interpolated or scaled from other doses, and the other elements and quantities are unchecked at this one. Measured with Ti alone, in other stacks: about +0.25 V for 1 nm of its oxide (Maeng et al., Applied Physics Letters 96, 082905, 2010).", "limits": "There is no silicon channel, gate metal or fixed charge, and the layer was put at the interface by hand. The potentials have no explicit long-range electrostatics. PET-MAD's energies favour large dipoles more than r²SCAN's do, so it probably exaggerates differences between layers. The slab's free faces can set its gap. The melt's height is fixed by an assumed volume for each oxide, which the added thickness mostly repeats.", "note": "This is one small glass. Its step scatters from glass to glass by 0.6 to 1.2 V, depending on the layer, so only the mean of many is a prediction. A state's shares are as the DFT code divides it among the atoms, and another division would give other shares.", "zero_of_the_shifts": "The blank only adds HfO₂ to HfO₂, which should shift nothing, yet its vacuum step lies 0.21 ± 0.05 V from that of the stack with no layer, for an unknown cause. So the zero of these shifts is unsure by about that much, and those from the blank were mostly more negative than the measured ones. This layer's mean shift is negative from the blank and positive from the stack with no layer, so the calculation doesn't show which way it moves a threshold.", "threshold_shift_of_all_cells_V": {"mean": -0.083, "standard_error": 0.065, "cells": 126, "mean_from_the_stack_with_no_layer": 0.122}, "r2SCAN": {"vacuum_step_hafnia_less_silica_eV": -2.223, "slab_gap_eV": 3.396, "highest_filled_state_shares": {"O": 0.94, "Si": 0.0, "Hf": 0.05, "Ti": 0.0}, "lowest_empty_state_shares": {"O": 0.21, "Si": 0.0, "Hf": 0.08, "Ti": 0.71}, "threshold_shift_V": 0.143, "largest_force_left_eV_per_angstrom": 0.083, "dopants": {"Ti": {"effective_coordination_number": 4.2, "oxygen_bond_angstrom": 1.839, "share_of_its_oxygens_on_Si": 0.31, "share_of_its_oxygens_on_Hf": 0.69}}, "Si_O_Si_bridges": 41, "oxygens_on_one_Si": 14, "O_O_bonds": 0}, "structure_from_the_learned_potentials": {"cell_angstrom": [10.5, 10.5, 28.0], "elements": "O O O O O Si O Si O O O O Si O Si O Si O Si O O O O Si O Si Si Si O Si O O O Si O Si Si O Si Si O O Si O O Si O Si O O O O O O O Si Si O O O O Si O O O O O O Si O O Si O Hf O O O O Hf Hf O O Hf O O Hf O O Hf O Hf O O O O O Hf O Hf O O O O O O O Hf O O O Hf Hf Hf O O Hf O Hf Hf O O O Hf Hf Hf O O O O O O Hf Hf Hf O O Hf O O O O O O Hf O O O O O Ti O O O Ti Ti Ti", "tags": "000101110101011001100000000101101110000000101101110011000101111110111101122221211211221121212222121122221221211221121212221111222112111211111212111111111111", "positions_angstrom": [[1.98, 3.914, 8.072], [7.871, 2.614, 8.19], [5.545, 5.747, 6.694], [5.316, 8.312, 10.635], [4.013, 0.08, 6.114], [1.334, 1.557, 12.244], [5.817, 5.356, 10.637], [1.947, 4.548, 11.311], [9.98, 6.447, 5.312], [10.22, 1.597, 12.565], [4.756, 4.007, 8.461], [6.886, 0.956, 11.416], [0.583, 4.335, 8.801], [7.306, 9.639, 9.545], [4.162, 9.218, 11.379], [0.914, 9.46, 9.051], [7.845, 2.907, 6.575], [3.36, 4.658, 10.572], [2.125, 10.327, 9.664], [8.814, 4.104, 6.054], [8.344, 1.584, 5.739], [6.611, 7.559, 8.371], [1.002, 4.284, 5.658], [5.262, 9.753, 6.73], [1.362, 9.98, 6.538], [8.335, 0.04, 6.262], [10.143, 5.045, 6.152], [7.873, 8.807, 13.103], [5.351, 8.254, 6.106], [7.304, 0.789, 14.598], [8.985, 8.475, 14.21], [2.798, 0.661, 8.365], [1.776, 3.081, 11.934], [7.967, 10.484, 10.716], [4.958, 1.937, 13.117], [9.176, 7.733, 5.95], [5.084, 4.227, 6.892], [10.095, 8.07, 7.247], [2.203, 3.553, 6.484], [0.196, 9.522, 7.603], [6.27, 3.27, 6.324], [4.989, 9.603, 8.317], [5.384, 1.525, 11.615], [9.394, 0.018, 7.517], [9.051, 0.898, 9.976], [4.819, 4.217, 10.057], [2.123, 1.965, 6.179], [2.046, 1.178, 17.732], [8.588, 9.496, 11.825], [7.011, 7.503, 12.717], [6.756, 10.362, 6.601], [8.835, 9.25, 5.333], [4.105, 8.806, 12.905], [4.449, 0.305, 11.171], [10.26, 2.956, 8.974], [2.582, 0.539, 6.766], [6.294, 7.138, 6.824], [2.895, 9.094, 10.394], [7.734, 7.048, 6.143], [5.931, 1.392, 15.27], [8.573, 3.118, 11.053], [9.018, 2.707, 12.613], [7.802, 2.075, 13.623], [1.871, 5.52, 12.586], [1.583, 0.799, 10.832], [10.331, 5.324, 7.755], [5.228, 2.775, 10.636], [0.814, 4.99, 10.243], [8.853, 2.438, 9.544], [3.115, 1.558, 16.575], [3.7, 4.014, 6.076], [6.016, 8.754, 9.251], [9.568, 3.998, 13.419], [1.859, 7.477, 21.16], [5.357, 0.794, 22.688], [0.109, 1.107, 20.862], [5.356, 3.601, 22.626], [5.156, 2.43, 19.053], [8.86, 2.226, 21.155], [4.352, 7.864, 14.706], [2.236, 2.26, 18.961], [1.857, 0.794, 22.683], [9.148, 1.496, 17.218], [5.895, 6.933, 15.579], [5.36, 8.854, 22.634], [5.36, 7.478, 21.164], [2.065, 10.105, 18.328], [0.572, 1.225, 17.136], [3.61, 10.142, 22.259], [1.256, 4.886, 15.281], [0.111, 10.144, 22.258], [2.747, 4.755, 17.731], [3.608, 1.108, 20.868], [8.859, 6.041, 22.685], [5.354, 6.04, 22.688], [7.113, 8.886, 20.683], [0.153, 8.821, 18.575], [0.109, 6.36, 20.866], [5.833, 3.413, 14.537], [5.092, 10.148, 18.35], [1.857, 6.04, 22.681], [3.608, 6.361, 20.865], [1.855, 3.601, 22.62], [7.108, 6.362, 20.873], [5.446, 7.669, 19.1], [3.602, 3.63, 20.671], [0.106, 4.89, 22.25], [9.157, 10.138, 18.422], [0.108, 8.881, 20.68], [9.226, 3.15, 16.087], [1.864, 6.311, 16.952], [3.605, 4.891, 22.252], [5.358, 2.226, 21.159], [8.856, 3.044, 18.849], [7.673, 5.367, 18.176], [7.11, 10.144, 22.264], [8.45, 0.426, 15.658], [1.858, 2.226, 21.152], [7.002, 9.825, 18.603], [1.862, 8.852, 22.629], [8.858, 3.602, 22.624], [0.104, 3.632, 20.667], [3.764, 0.974, 14.774], [5.966, 6.495, 17.515], [8.848, 7.77, 15.992], [9.276, 7.332, 19.087], [7.107, 3.635, 20.673], [7.109, 1.111, 20.874], [8.86, 8.853, 22.637], [7.329, 8.318, 17.276], [3.817, 7.342, 17.165], [7.107, 4.891, 22.257], [6.786, 3.382, 18.264], [3.709, 8.8, 18.536], [3.884, 3.818, 14.618], [8.864, 0.795, 22.685], [9.483, 5.113, 18.978], [0.214, 7.959, 16.739], [2.654, 6.84, 15.064], [6.334, 3.858, 16.383], [6.665, 4.642, 13.237], [3.618, 8.884, 20.678], [1.828, 7.538, 18.958], [8.86, 7.48, 21.165], [2.206, 1.011, 13.5], [5.184, 4.86, 18.541], [8.86, 5.931, 15.49], [0.16, 5.314, 17.578], [3.958, 9.673, 15.42], [9.906, 4.488, 15.156], [7.231, 1.279, 17.986], [4.412, 6.159, 13.302], [6.887, 9.939, 13.787], [5.978, 6.024, 12.355], [3.74, 3.681, 18.759], [2.764, 5.218, 14.114]]}, "structure_after_r2SCAN": {"cell_angstrom": [10.5, 10.5, 28.0], "elements": "O O O O O Si O Si O O O O Si O Si O Si O Si O O O O Si O Si Si Si O Si O O O Si O Si Si O Si Si O O Si O O Si O Si O O O O O O O Si Si O O O O Si O O O O O O Si O O Si O Hf O O O O Hf Hf O O Hf O O Hf O O Hf O Hf O O O O O Hf O Hf O O O O O O O Hf O O O Hf Hf Hf O O Hf O Hf Hf O O O Hf Hf Hf O O O O O O Hf Hf Hf O O Hf O O O O O O Hf O O O O O Ti O O O Ti Ti Ti", "tags": "000101110101011001100000000101101110000000101101110011000101111110111101122221211211221121212222121122221221211221121212221111222112111211111212111111111111", "positions_angstrom": [[1.98, 3.914, 8.072], [7.871, 2.614, 8.19], [5.545, 5.747, 6.694], [5.334, 8.49, 10.709], [4.013, 0.08, 6.114], [1.393, 1.684, 12.194], [5.866, 5.585, 10.474], [2.043, 4.637, 11.27], [9.98, 6.447, 5.312], [10.284, 1.756, 12.519], [4.756, 4.007, 8.461], [6.968, 0.92, 11.392], [0.583, 4.335, 8.801], [7.352, 9.634, 9.504], [4.234, 9.519, 11.392], [0.914, 9.46, 9.051], [7.845, 2.907, 6.575], [3.475, 4.622, 10.574], [2.092, 10.39, 9.675], [8.814, 4.104, 6.054], [8.344, 1.584, 5.739], [6.611, 7.559, 8.371], [1.002, 4.284, 5.658], [5.262, 9.753, 6.73], [1.362, 9.98, 6.538], [8.335, 0.04, 6.262], [10.143, 5.045, 6.152], [8.203, 8.914, 12.992], [5.351, 8.254, 6.106], [7.545, 0.944, 14.45], [9.399, 8.667, 14.024], [2.798, 0.661, 8.365], [1.853, 3.228, 12.017], [8.059, 10.502, 10.629], [5.04, 2.01, 12.968], [9.176, 7.733, 5.95], [5.084, 4.227, 6.892], [10.095, 8.07, 7.247], [2.203, 3.553, 6.484], [0.196, 9.522, 7.603], [6.27, 3.27, 6.324], [4.989, 9.603, 8.317], [5.53, 1.648, 11.467], [9.394, 0.018, 7.517], [9.101, 0.945, 9.903], [4.946, 4.335, 10.015], [2.123, 1.965, 6.179], [2.511, 1.64, 17.388], [8.844, 9.59, 11.681], [7.344, 7.629, 12.557], [6.756, 10.362, 6.601], [8.835, 9.25, 5.333], [4.329, 9.494, 13.03], [4.511, 0.546, 10.897], [10.26, 2.956, 8.974], [2.582, 0.539, 6.766], [6.294, 7.138, 6.824], [2.867, 9.256, 10.58], [7.734, 7.048, 6.143], [6.132, 1.459, 15.075], [8.555, 3.197, 10.957], [9.113, 2.892, 12.477], [7.896, 2.295, 13.48], [2.042, 5.778, 12.399], [1.572, 0.979, 10.746], [10.331, 5.324, 7.755], [5.586, 2.983, 10.615], [0.872, 5.001, 10.223], [8.849, 2.471, 9.501], [3.486, 1.85, 16.122], [3.7, 4.014, 6.076], [6.032, 8.778, 9.252], [9.693, 4.255, 13.118], [2.387, 8.017, 20.777], [5.885, 1.334, 22.305], [0.637, 1.648, 20.478], [5.884, 4.141, 22.243], [5.66, 2.894, 18.688], [9.388, 2.767, 20.772], [4.73, 8.082, 14.649], [2.754, 2.75, 18.568], [2.385, 1.334, 22.3], [9.578, 1.875, 16.9], [6.38, 7.222, 15.284], [5.888, 9.394, 22.251], [5.888, 8.018, 20.781], [2.564, 10.595, 18.054], [1.003, 1.601, 16.876], [4.138, 10.683, 21.876], [1.533, 5.128, 15.015], [0.639, 10.685, 21.874], [3.329, 5.108, 17.232], [4.136, 1.649, 20.485], [9.387, 6.582, 22.302], [5.882, 6.581, 22.304], [7.641, 9.426, 20.3], [0.714, 9.397, 18.202], [0.637, 6.901, 20.482], [6.008, 3.526, 14.316], [5.595, 10.7, 18.046], [2.385, 6.581, 22.298], [4.136, 6.901, 20.482], [2.383, 4.141, 22.237], [7.636, 6.902, 20.489], [5.966, 8.248, 18.716], [4.13, 4.171, 20.287], [0.634, 5.43, 21.867], [9.598, 10.542, 18.106], [0.636, 9.421, 20.296], [9.518, 3.538, 15.83], [2.354, 6.738, 16.788], [4.133, 5.431, 21.868], [5.886, 2.767, 20.776], [9.379, 3.458, 18.556], [8.193, 5.776, 17.777], [7.638, 10.684, 21.88], [8.8, 0.728, 15.427], [2.386, 2.766, 20.769], [7.469, 10.23, 18.262], [2.39, 9.392, 22.246], [9.385, 4.143, 22.241], [0.632, 4.172, 20.284], [3.996, 0.871, 14.449], [6.478, 6.931, 17.236], [9.382, 8.087, 15.844], [9.783, 7.822, 18.698], [7.635, 4.175, 20.29], [7.637, 1.652, 20.491], [9.388, 9.393, 22.254], [7.779, 8.718, 16.936], [4.397, 7.568, 16.87], [7.635, 5.432, 21.873], [7.306, 3.804, 17.901], [4.248, 9.338, 17.945], [4.164, 4.232, 14.281], [9.392, 1.335, 22.302], [9.951, 5.562, 18.713], [0.768, 8.418, 16.447], [2.939, 7.184, 14.881], [6.618, 4.098, 16.081], [6.746, 4.815, 13.028], [4.145, 9.425, 20.295], [2.381, 8.028, 18.57], [9.388, 8.02, 20.782], [2.291, 1.047, 13.386], [5.727, 5.336, 18.292], [9.33, 6.265, 15.293], [0.733, 5.723, 17.433], [4.203, 9.782, 15.689], [10.22, 4.796, 14.79], [7.711, 1.727, 17.694], [4.643, 6.667, 13.082], [7.212, 10.021, 13.718], [6.179, 6.258, 12.174], [4.293, 4.159, 18.381], [2.986, 5.552, 13.909]]}, "run_times": ["melt and quench of 2 cells with the learned potential PET-MAD, 64 runs (156 atoms): 2,020 to 5,730 s each on 4 vCPUs (AMD EPYC, Intel Xeon).", "r²SCAN relaxation, 128 runs (156 atoms): 102 to 724 s each on 16 vCPUs (AMD EPYC, Intel Xeon).", "HSE06 single point, 4 runs (156 atoms): 364 to 575 s each on 16 vCPUs (AMD EPYC)."]}